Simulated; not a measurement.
{"formula": "Mg3NiRh2Zn3", "space_group": "P-62m", "property": "electric field gradients and quadrupole couplings", "method": {"name": "r²SCAN", "program": "our DFT code", "known_error": "In our tests on 74 crystals, 83 quadrupole couplings of various elements lay typically 10% from the measured ones, and within 25% four times in five, though small ones can be far off."}, "notes": ["The gradients are for atoms at rest. Vzz is the tensor's principal value of largest size. A coupling is the size of eQVzz/h, for the isotope's tabulated quadrupole moment Q (Stone, IAEA, INDC(NDS)-0833, 2021).", "The gradient at Ni is less sure than the known error says. In our repeats of gradients over 0.3 × 10²¹ V/m² that passed our other checks, our DFT code's and VASP's sizes differed by over a quarter at 17 of 48 sites of Ni and 12 of 44 of Ir, against 4% of all others."], "caution": "Some of these results are doubtful; see the notes after them.", "values": {"sites": {"Mg": {"Vzz_1e21_V_per_m2": 1.12, "asymmetry": 0.91, "isotope": "25Mg", "quadrupole_coupling_size_MHz": 5.39, "highest_NQR_line_MHz": 1.45}, "Ni": {"Vzz_1e21_V_per_m2": 0.51, "asymmetry": 0.0, "isotope": "61Ni", "quadrupole_coupling_size_MHz": 2.01, "highest_NQR_line_MHz": 1.01}, "Rh": {"Vzz_1e21_V_per_m2": -6.26, "asymmetry": 0.0}, "Zn": {"Vzz_1e21_V_per_m2": 4.4, "asymmetry": 0.57, "Vzz_axis": "along c", "isotope": "67Zn", "quadrupole_coupling_size_MHz": 13.0, "highest_NQR_line_MHz": 3.68}}}, "structure": {"cell": {"a": 7.2, "c": 2.968}, "sites": [["Mg", "3f", 0.3828, 0, 0], ["Ni", "1a", 0, 0, 0], ["Rh", "2d", "1/3", "2/3", 0.5], ["Zn", "3g", 0.7194, 0, 0.5]], "relaxed_in": "r²SCAN", "starting_structure": "a calculated one from the Alexandria database"}, "ground_state": {"method": "r²SCAN", "program": "our DFT code", "energy_above_hull_meV_per_atom": 92, "magnetic_order": "none"}, "notes_on_the_results": {"notes": ["At Mg, Ni and Rh, a coarser mesh of k-points may change the gradient by up to a quarter, or by 0.04 × 10²¹ V/m² where it is small.", "Where the asymmetry is near 1, Vzz's sign and axis say little."]}, "run_times": {"this_property": ["Our DFT code, r²SCAN single point with electric field gradients (9 atoms, 3,888 k-points): 36 s on 16 vCPUs (Intel Xeon).", "Our DFT code, r²SCAN single point with electric field gradients (9 atoms, 1,701 k-points): 35 s on 4 vCPUs (AMD EPYC).", "Together these used 12 vCPU-minutes."]}}